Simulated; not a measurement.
{"formula": "HfZn11Al", "space_group": "C2/m", "property": "relaxed structure and formation energy", "method": {"name": "r²SCAN", "program": "dft", "known_error": "On alloys and other crystals with few anions or none in our tests, it missed measured formation enthalpies by 0.05 eV per atom and volumes by 1.5% on average. Its competing phases and elements may have used any of our builds. Put on one zero, their energies agreed within 0.13 meV per atom in nine of ten, but about one magnetic run in fifty ended in another state."}, "notes": ["A learned potential took the relaxation's first steps, and DFT finished it. No distortion of lower symmetry was looked for, except any that an order of spins or orbitals brings, so the crystal may be unstable against one.", "The values with spin–orbit coupling rest on a further run, with no atom moved. All the others leave it out.", "The hull is built from a list of measured and predicted phases of these elements, in the same method. Most of those were relaxed by a learned potential and then loosely by DFT, which in a few left the potential's cell as it was.", "In our tests the cohesive energies of 22 transition metals missed by 0.4 eV per atom on average, and a compound carries its elements' errors in proportion.", "The states at the Fermi level are averaged over about 0.1 eV.", "A label such as Zn1 counts that element's sites, in the structure's order.", "The formation energy is relative to hcp Hf, hcp Zn and fcc Al.", "Our list of phases has no other structure of this formula, so none was compared."], "structure": {"cell": {"a": 5.173, "b": 12.143, "c": 6.57, "beta": 112.78}, "sites": [["Hf", "2a", 0, 0, 0], ["Zn", "2d", 0, 0.5, 0.5], ["Zn", "4e", 0.25, 0.25, 0], ["Zn", "8j", 0.1026, 0.3933, 0.2109], ["Zn", "8j", 0.1756, 0.1765, 0.3503], ["Al", "2c", 0, 0, 0.5]], "relaxed_in": "r²SCAN", "before_relaxation": {"source": "a calculated one from the Alexandria database", "space_group": "C2/m", "cell": {"a": 5.243, "b": 12.331, "c": 6.655, "beta": 112.59}, "sites": [["Hf", "2a", 0, 0, 0], ["Zn", "2d", 0, 0.5, 0.5], ["Zn", "4e", 0.25, 0.25, 0], ["Zn", "8j", 0.1023, 0.3944, 0.2093], ["Zn", "8j", 0.1745, 0.176, 0.3504], ["Al", "2c", 0, 0, 0.5]]}}, "values": {"formation_energy_eV_per_atom": -0.089, "energy_above_hull_meV_per_atom": 29, "cohesive_energy_eV_per_atom": 2.1, "band_gap_eV": 0.0, "states_at_fermi_level_per_eV_per_atom": 0.22, "unenhanced_sommerfeld_coefficient_mJ_per_K2_per_mol_of_atoms": 0.51, "density_g_per_cm3": 8.07, "volume_Å3_per_atom": 14.64, "magnetic_order": "none", "formation_energy_with_spin_orbit_eV_per_atom": -0.088, "band_gap_with_spin_orbit_eV": 0.0, "states_at_fermi_level_with_spin_orbit_per_eV_per_atom": 0.22, "dimensions_of_bonding": 3, "is_polar": false, "nearest_neighbours_Å": {"Zn–Zn": 2.51, "Zn–Al": 2.55, "Hf–Zn": 3.02}, "neighbours": {"Hf": "18 Zn at 3.02 to 3.30 Å and 2 Al at 3.29 Å", "Zn1": "8 Zn (4 at 2.52 and 4 at 2.66 Å), 2 Al at 2.59 Å and 2 Hf at 3.30 Å [icosahedron]", "Zn2": "10 Zn at 2.51 to 2.65 Å and 2 Hf at 3.30 Å [icosahedron]", "Zn3": "9 Zn at 2.51 to 2.87 Å, 1 Al at 2.55 Å and 2 Hf at 3.16 and 3.17 Å", "Zn4": "12 Zn at 2.55 to 3.17 Å, 1 Al at 2.66 Å and 1 Hf at 3.02 Å", "Al": "10 Zn (4 at 2.55, 2 at 2.59 and 4 at 2.66 Å) and 2 Hf at 3.29 Å [icosahedron]"}, "lowest_mixture_of_other_formulas": [{"formula": "HfZn12", "space_group": "I4/mmm", "share_of_atoms": 0.5, "formation_energy_eV_per_atom": -0.106, "structure_is_from": "Alexandria"}, {"formula": "Zn", "share_of_atoms": 0.346}, {"formula": "HfZnAl2", "space_group": "P4/mmm", "share_of_atoms": 0.154, "formation_energy_eV_per_atom": -0.424, "structure_is_from": "the Materials Project"}], "energy_above_that_mixture_meV_per_atom": 29}, "notes_on_the_results": {"notes": ["No lower state came from starting with parallel or opposed spins."]}, "run_times": {"relaxation_and_ground_state": ["The learned potential PET-MAD, first guess at the structure, which DFT may not use (13 atoms): 10 s on 4 vCPUs (AMD EPYC).", "r²SCAN single point, 2 runs (13 atoms): 18 s (48 k-points, spin-polarised) and 19 s (192 k-points, light settings) on 4 vCPUs (AMD EPYC).", "r²SCAN single point, 8 runs: from 10 s (13 atoms, 192 k-points, spin-polarised, light settings) to 22 s (26 atoms, 96 k-points, spin-polarised, light settings) on 16 vCPUs (AMD EPYC), summing to 2.3 min.", "r²SCAN relaxation, 2 runs (13 atoms): 16 s (240 k-points, 5 steps) and 28 s (480 k-points, 4 steps) on 16 vCPUs (AMD EPYC).", "r²SCAN single point with band energies (13 atoms, 240 k-points, bands at 338 k-points): 19 s on 16 vCPUs (AMD EPYC).", "r²SCAN single point with density of states (13 atoms, 108 k-points, 864-point k-mesh for the density of states): 13 s on 16 vCPUs (AMD EPYC).", "r²SCAN+SOC single point with density of states (13 atoms, 108 k-points, 864-point k-mesh for the density of states): 59 s on 16 vCPUs (AMD EPYC).", "Together these used 75 vCPU-minutes."]}}